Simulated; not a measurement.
{"formula": "SrGdAuTe2Se", "space_group": "Cmcm", "property": "electric field gradients and quadrupole couplings", "method": {"name": "r²SCAN+rVV10", "program": "dft", "known_error": "These runs use the DFT code's usual PAW data, as the ground state did."}, "notes": ["The gradients are for atoms at rest. Vzz is the tensor's principal value of largest size. A coupling is the size of eQVzz/h, for the isotope's tabulated quadrupole moment Q (Stone, IAEA, INDC(NDS)-0833, 2021).", "Spin–orbit coupling is left out, which can move the gradients at and beside Gd, Au and Te. In our tests it moved some heavy elements' by next to nothing, and Bi's in Bi₂Se₃ by over half.", "The gradient at Gd is less sure than the known error says: in our tests on three metals, Gd's was 0.4 to 1.6 times the measured one.", "The gradients are those of the magnetic state, whose order, uneven filling of the orbitals or slight distortion can give a site a gradient or an asymmetry that the structure's symmetry forbids. Where it makes a site's atoms differ, the largest is given. An NQR line leaves out the hyperfine field of that order, which would split it.", "The remaining notes are on the crystal's structure and ground state.", "Without spin–orbit coupling, a narrow gap in r²SCAN+rVV10 of a compound of Sb, Te, Hg or Tl can be too wide as well as too narrow.", "With spin–orbit coupling a gap in r²SCAN+rVV10 is usually too narrow, so it needn't be nearer the real one than the gap without.", "r²SCAN+rVV10 can choose the wrong magnetic order, or give one to a crystal that really has none."], "caution": "Some of these results are doubtful; see the notes after them.", "values": {"sites": {"Sr": {"Vzz_1e21_V_per_m2": -1.55, "asymmetry": 0.17, "isotope": "87Sr", "quadrupole_coupling_size_MHz": 11.4, "highest_NQR_line_MHz": 1.9}, "Gd": {"Vzz_1e21_V_per_m2": -4.26, "asymmetry": 0.47, "isotope": "155Gd", "quadrupole_coupling_size_MHz": 131, "highest_NQR_line_MHz": 67.8}, "Au": {"Vzz_1e21_V_per_m2": -5.96, "asymmetry": 0.65, "Vzz_axis": "along c", "isotope": "197Au", "quadrupole_coupling_size_MHz": 78.9, "highest_NQR_line_MHz": 42.1}, "Te": {"Vzz_1e21_V_per_m2": 25.9, "asymmetry": 0.01}, "Se": {"Vzz_1e21_V_per_m2": -14.0, "asymmetry": 0.82}}}, "structure": {"cell": {"a": 4.339, "b": 14.531, "c": 10.819}, "sites": [["Sr", "4c", 0, 0.2613, 0.25], ["Gd", "4a", 0, 0, 0], ["Au", "4c", 0, 0.5262, 0.25], ["Te", "8f", 0, 0.3516, 0.5574], ["Se", "4c", 0, 0.9182, 0.25]], "relaxed_in": "r²SCAN+rVV10", "starting_structure": "a calculated one from the Open Quantum Materials Database"}, "ground_state": {"method": "r²SCAN+rVV10", "program": "dft", "energy_above_hull_meV_per_atom": 54, "magnetic_order": "antiferromagnetic", "kind_of_order_is_decided_in_this_method": false}, "notes_on_the_results": {"notes": ["By Löwdin's projections in the DFT code, Au's d orbitals hold 9.75 electrons, and dxy + dx²−y² − (dxz + dyz)/2 − dz² is +0.02, with z along the axis of Vzz. These counts move charge from anions to cations, so they compare only between sites with like neighbours, and to about 0.03 electron. A positive imbalance makes Vzz more positive, but uneven p orbitals, which aren't counted, often outweigh it.", "The gradient at Au is less sure than the known error says. Those of linear gold(I) were 11 to 38% too small, and those of square-planar gold(III) up to 1.9 mm/s off, most of all where the measured one is near zero.", "Where the asymmetry is near 1, Vzz's sign and axis say little.", "The remaining notes are on the crystal's structure and ground state.", "The magnetic order is undecided, since the lowest states are too close to rank with confidence.", "The gap depends on the order: in r²SCAN+rVV10 and on the same k-points, another state, with a net moment of 7.0 μB per formula unit, has a gap that is 0.20 eV narrower."]}, "run_times": {"this_property": ["r²SCAN+rVV10 single point with electric field gradients (12 atoms, 120 k-points, spin-polarised): 2.4 min on 4 vCPUs (Intel Xeon).", "r²SCAN+rVV10 single point (12 atoms, 120 k-points, spin-polarised): 1.8 min on 16 vCPUs (Intel Xeon).", "Together these used 38 vCPU-minutes."]}}